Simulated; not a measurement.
{"formula": "Ti2V(PO4)3", "space_group": "R-3c", "property": "Bader charges", "method": {"name": "r²SCAN+U (U = 1.4 eV on Ti and 1 eV on V), with Bader's analysis of the density", "program": "our DFT code", "known_error": "In our tests on over 100 crystals, our DFT code's and VASP's mean charges of an element differed by 0.01 e in the median, and by about 0.3 e at most, in perchlorates, where our DFT code's match a calculation with all the electrons."}, "notes": ["A Bader charge is not an oxidation state: in a salt it's usually smaller, and in an alloy it also counts how the atoms share the space.", "Our own script averages the atoms' charges, and gives any maximum of the density on a bond between two like atoms of a non-metal or metalloid to those atoms.", "The remaining notes are on the crystal's structure and ground state.", "In our tests on oxides, the gap in r²SCAN with a U missed measured ones by 0.5 eV on average, and was about as often too wide as too narrow.", "r²SCAN+U can choose the wrong magnetic order, or give one to a crystal that really has none."], "caution": "The crystal's structure or ground state is in some doubt; see the notes after the results.", "values": {"mean_charges_e": {"Ti": 2.34, "V": 1.62, "P": 3.91, "O": -1.5}, "mean_basin_volumes_Å3": {"Ti": 7.3, "V": 12.0, "P": 2.8, "O": 15.3}}, "structure": {"cell": {"a": 8.616, "c": 20.692}, "sites": [["Ti", "12c", 0, 0, 0.1436], ["V", "6b", 0, 0, 0], ["P", "18e", 0.2939, 0, 0.25], ["O", "36f", 0.0062, 0.1964, 0.3105], ["O", "36f", 0.0185, 0.1847, 0.9235]], "relaxed_in": "r²SCAN+U (U = 1.4 eV on Ti and 1 eV on V)", "starting_structure": "a calculated one from the Materials Project"}, "ground_state": {"method": "r²SCAN+U", "program": "our DFT code", "energy_above_hull_meV_per_atom": 15, "magnetic_order": "ferrimagnetic", "kind_of_order_is_decided_in_this_method": false}, "notes_on_the_results": {"notes": ["The remaining notes are on the crystal's structure and ground state.", "The magnetic order is undecided, since the lowest states are too close to rank with confidence."]}, "run_times": {"this_property": ["Our DFT code, r²SCAN+U single point with Bader charges (36 atoms, 108 k-points, spin-polarised): 47 s on 16 vCPUs (AMD EPYC)."]}}